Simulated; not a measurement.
{"formula": "V2RhIr5", "space_group": "Amm2", "property": "magnetic ground state among collinear orders", "method": {"name": "r²SCAN", "program": "dft", "known_error": "On metals of V to Ni other than oxides and halides in our tests, it told rightly whether a magnet has a net moment or is an antiferromagnet in 82 of 96, made strong magnets' net moments 14% too large on average, and gave moments to 13 of 22 that have no magnetic order. Its competing phases and elements may have used any of our builds. Put on one zero, their energies agreed within 0.13 meV per atom in nine of ten, but about one magnetic run in fifty ended in another state."}, "notes": ["The values leave out spin–orbit coupling."], "values": {"magnetic_order": "none", "kind_of_order_is_decided_in_this_method": true, "net_moment_μB_per_formula_unit": 0.0}, "structure": {"cell": {"a": 4.319, "b": 5.426, "c": 9.364}, "sites": [["V", "2a", 0, 0, 0], ["V", "2b", 0.5, 0, 0.3319], ["Rh", "2a", 0, 0, 0.4984], ["Ir", "2b", 0.5, 0, 0.833], ["Ir", "4d", 0, 0.2482, 0.2493], ["Ir", "4e", 0.5, 0.2499, 0.0817]], "relaxed_in": "r²SCAN", "starting_structure": "a calculated one from the Open Quantum Materials Database"}, "ground_state": {"method": "r²SCAN", "program": "dft", "energy_above_hull_meV_per_atom": 0}, "notes_on_the_results": {"notes": ["No lower state came from starting with parallel or opposed spins."]}}